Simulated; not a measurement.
{"formula": "BaAl2Se4", "space_group": "I422", "property": "orbital make-up of the electronic states", "method": {"name": "r²SCAN+rVV10, with Löwdin's projections of the states", "program": "our DFT code", "known_error": "In our tests on 61 crystals, our DFT code and VASP agreed within 0.05 eV on a centre and 1 point on a share nine times in ten, but another choice of orbitals often changes a share by 10 to 60% of itself, and typically moves a centre by 0.1 eV, or by 0.3 for an early metal's d and 0.7 for a metal's p."}, "notes": ["Our DFT code projects the states on free atoms' orbitals, made orthogonal by Löwdin's method, and our own script averages over energy, so counts and shares are approximate.", "A shell's centre is the mean energy of the middle 80% of its filled states, over all its element's atoms, and its marks are the means around their 10% and 90% points. Its count includes its share of the bonds, so a formally empty shell has one too.", "Energies are from the valence-band top, and states are counted down to −17 eV. A shell may have gaps between its marks, so its centre is a mean and needn't be a level. Weight in a distant band can pull a mark far out, and the centre too.", "The shares of the highest filled and the lowest empty state are means over any states that are degenerate with them. Those within 0.3 eV can differ, since a flatter band nearby can outweigh that state.", "The rest of the states lies in shells that aren't named, such as most elements' outer s, or in no orbital, as between the atoms. At the lowest empty state it is so large that the named shells are a poor description. Most metals' empty p shells aren't projected on, so their neighbours' counts and shares take in part of that weight.", "The empty d shell of Ba is projected on for the shares, and not for the counts.", "The d shell of Ba is wide enough to take in part of the neighbours' states, so its weight in the filled states can be too high.", "These states are calculated without spin–orbit coupling, which would split Ba 5p and Se 4p.", "The remaining notes are on the crystal's structure and ground state.", "The gap in r²SCAN+rVV10 is typically 20 to 30% too narrow, by our tests."], "structure": {"cell": {"a": 8.044, "c": 6.165}, "sites": [["Ba", "2a", 0, 0, 0], ["Al", "4c", 0, 0.5, 0], ["Se", "8j", 0.1614, 0.6614, 0.25]], "relaxed_in": "r²SCAN+rVV10", "starting_structure": "a calculated one from the Alexandria database"}, "values": {"filled_shells": {"Ba 5p": {"electrons_per_atom": 6.0, "centre_eV": -12.08, "lower_mark_eV": -12.7, "upper_mark_eV": -11.3}, "Al 3p": {"electrons_per_atom": 1.7, "centre_eV": null, "lower_mark_eV": null, "upper_mark_eV": -1.2}, "Se 4p": {"electrons_per_atom": 4.8, "centre_eV": -1.57, "lower_mark_eV": -4.0, "upper_mark_eV": -0.3}}, "shares_within_0.3_eV_of_the_valence_band_top_percent": {"Se 4p": 93, "Ba 5d": 2, "Al 3p": 2, "the rest": 3}, "shares_within_0.3_eV_of_the_conduction_band_bottom_percent": {"Ba 5d": 55, "Al 3p": 8, "Se 4p": 6, "the rest": 31}, "shares_of_the_highest_filled_state_percent": {"Se 4p": 95, "Ba 5d": 4, "the rest": 1}, "shares_of_the_lowest_empty_state_percent": {"Ba 5d": 39, "Se 4p": 12, "the rest": 49}}, "ground_state": {"method": "r²SCAN+rVV10", "program": "our DFT code", "energy_above_hull_meV_per_atom": 9, "magnetic_order": "none"}, "notes_on_the_results": {"notes": ["Part of Al 3p lies far down, among the s bands, which pull its lower mark down to −12.4 eV, and can pull its centre too, which comes out at −5.41 eV, so neither is given as a value.", "The highest energy at which Ba 5p holds most of the states is −12.10 eV, with no empty range between that and the next filled states.", "The remaining notes are on the crystal's structure and ground state.", "The crystal lies 9 meV per atom above another structure of this formula, one from the Materials Project in space group Cccm."]}, "run_times": {"this_property": ["Our DFT code, r²SCAN+rVV10 single point with density of states, 2 runs (7 atoms, 5×5×5 k-mesh, 12×12×12 k-mesh for the density of states): 19 s each on 16 vCPUs (AMD EPYC).", "Of these, the runs added for the analysis of the shells (methods run: r²SCAN+rVV10) used 5.1 vCPU-minutes.", "Of these, the runs added for the analysis of the band edges (methods run: r²SCAN+rVV10) used 5.1 vCPU-minutes.", "A calculation may also rest on runs that weren't added for it."]}}